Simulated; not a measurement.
{"formula": "Pd2PtAu", "space_group": "R3m", "property": "orbital make-up of the electronic states", "method": {"name": "r²SCAN, with Löwdin's projections of the states", "program": "our DFT code", "known_error": "In our tests on 61 crystals, our DFT code and VASP agreed within 0.05 eV on a centre and 1 point on a share nine times in ten, but another choice of orbitals often changes a share by 10 to 60% of itself, and typically moves a centre by 0.1 eV, or by 0.3 for an early metal's d and 0.7 for a metal's p."}, "notes": ["Our DFT code projects the states on free atoms' orbitals, made orthogonal by Löwdin's method, and our own script averages over energy, so counts and shares are approximate.", "A shell's centre is the mean energy of the middle 80% of its filled states, over all its element's atoms, and its marks are the means around their 10% and 90% points. Its count includes its share of the bonds, so a formally empty shell has one too.", "Energies are from the Fermi level, and states are counted down to −12 eV. A shell may have gaps between its marks, so its centre is a mean and needn't be a level. Weight in a distant band can pull a mark far out, and the centre too.", "Densities of states are of both spins, and are converged to about 5%, except beside narrow peaks and in dips. Those at the Fermi level are averaged over about 0.1 eV, so beside a steep edge they take in its tail.", "The rest of the states lies in shells that aren't named, such as most elements' outer s, or in no orbital, as between the atoms. Most metals' empty p shells aren't projected on, so their neighbours' counts and shares take in part of that weight.", "These states are calculated without spin–orbit coupling, which would split Au 5d and Pt 5d.", "The remaining notes are on the crystal's structure and ground state.", "The magnetic orders were compared without spin–orbit coupling, which is strong on Pt, and can change which is lowest."], "caution": "The crystal's structure or ground state is in some doubt; see the notes after the results.", "structure": {"cell": {"a": 2.79, "c": 27.888}, "sites": [["Pd", "3a", 0, 0, 0], ["Pd", "3a", 0, 0, 0.1642], ["Pt", "3a", 0, 0, 0.4151], ["Au", "3a", 0, 0, 0.5825]], "relaxed_in": "r²SCAN", "starting_structure": "a calculated one from the Alexandria database"}, "values": {"filled_shells": {"Pd 4d": {"electrons_per_atom": 9.3, "centre_eV": -2.33, "lower_mark_eV": -4.8, "upper_mark_eV": -0.4}, "Pt 5d": {"electrons_per_atom": 8.9, "centre_eV": -3.04, "lower_mark_eV": -5.4, "upper_mark_eV": -0.4}, "Au 5d": {"electrons_per_atom": 9.7, "centre_eV": -4.15, "lower_mark_eV": -6.1, "upper_mark_eV": -1.6}}, "states_at_the_fermi_level_per_eV_per_atom": 1.12, "mean_states_per_eV_per_atom_in_ranges_from_the_fermi_level": {"−1.5 to 0 eV": 1.6, "−0.3 to 0 eV": 1.67, "0 to 0.3 eV": 0.82, "0 to 1.5 eV": 0.41}, "shares_at_the_fermi_level_percent": {"Pd 4d": 56, "Pt 5d": 34, "Au 5d": 4, "the rest": 7}, "states_at_the_fermi_level_per_eV_per_atom_of_its_element": {"Pd 4d": 1.24, "Pt 5d": 1.52, "Au 5d": 0.17}}, "ground_state": {"method": "r²SCAN", "program": "our DFT code", "energy_above_hull_meV_per_atom": 58, "magnetic_order": "ferromagnetic", "kind_of_order_is_decided_in_this_method": false}, "notes_on_the_results": {"notes": ["Within 1.5 eV of the Fermi level the density of states, per eV and atom and averaged over about 0.1 eV, is highest (1.87) at −0.35 eV. Within 1.5 eV of the Fermi level it is lowest (0.26) at the upper end of that range.", "The remaining notes are on the crystal's structure and ground state.", "The magnetic order is undecided, since the lowest states are too close to rank with confidence. DFT often gives a metal weak moments that the real one lacks, so this one's may not be real.", "Spin–orbit coupling takes the ground state's largest spin moment from 0.33 to 0.18 μB."]}, "run_times": {"this_property": ["Our DFT code, r²SCAN single point with density of states, 3 runs (4 atoms, 27×27×27 k-mesh for the density of states, spin-polarised): from 1.9 min (15×15×15 k-mesh) to 5.5 min (22×22×22 k-mesh) on 16 vCPUs (Intel Xeon), summing to 11 min."]}}